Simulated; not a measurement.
{"material": "amorphous Dy₂O₃ on 4H-SiC", "family": "amorphous insulators on GaN and silicon carbide", "design": {"channel": "4H-SiC", "host": "Dy", "guest": null, "share": 0.3, "nitrogen": 0}, "what": "one cell of amorphous Dy₂O₃", "formula": "Dy38O57", "method": "Quenched from the melt with the learned potential PET-MAD, which also gave the vibrations, and relaxed with its cell in r²SCAN (our DFT code). The gap with vibrations is from one snapshot, so its difference from the gap at rest is noisy. A gap is at Γ. It passes over one filled level for every 20 anions, and up to as many empty ones that are spread over fewer than ten atoms. The optical permittivity is from r²SCAN in VASP.", "check_against_measurements": {"summary": "Barriers for holes were compared with 18 photoemission values from three groups, mostly of simple oxides on GaN. A change of insulator within one group's values was 0.63 eV off, against 1.03 eV for predicting no change, but among the metal oxides alone it was hardly better than predicting no change. Barriers for electrons failed the same check (1.6 eV off, no better than no change), and oxynitrides, the interface's own dipole and the other properties are unchecked.", "properties": {"barrier for holes": {"bar": "missed, with an error in a change of 0.63 eV, where 0.5 was allowed and predicting no change gives 1.03", "least_change_taken_as_resolved": "0.65 eV"}}, "failed": {"barrier for electrons": "an error in a change of 1.63 eV, against a bar of 0.50 and 1.60 for predicting no change"}}, "known_limit": "Against 12 measured cases on GaN and SiC, ten of this method's conduction edges were within about 0.8 eV, as often high as low. MgO's was about 3 eV too low, and that of an oxide of Al and Ti 1.5 eV too high. So a change in the barrier for electrons between insulators was no better than predicting none. Where our DFT code holds a lanthanide's 4f shell in the core, it uses pslibrary's PAW files with an added f projector. That projector was set by agreement with VASP, so a repeat in VASP isn't wholly independent.", "caveats": ["The learned potential treated Dy as Y. DFT has Dy with its 4f shell in the core, so the edges leave out any 4f levels.", "By our own rule, a cell is partly crystallised if its cations' strongest Bragg peak is over half a perfect crystal's. Glassy ones have 0.15 to 0.4 of it, and some lie between.", "The hybrid's gaps of these glasses can miss those of real films by about 2 eV either way. Silica's is 9.9 eV against a measured 8.9 (Afanas'ev and Stesmans, 2000), and MgO's barriers on GaN are 2.3 eV for holes and 0.1 for electrons, against a measured 1.2 and 2.8 (Supardan and colleagues, 2019)."], "quench_ps": 13.8, "partly_crystallised": true, "density_g_cm3": 7.895, "optical_permittivity_zz": 3.743, "gap_ev": {"r2scan": 3.445, "hse06": 4.437, "dielectric_dependent_pbe0": 5.318, "dielectric_dependent_pbe0_with_vibrations": 5.215}, "cations": {"Dy": {"anions_around": 5.868, "median_bond_angstrom": 2.27}}, "largest_force_left_ev_angstrom": 0.049, "structure_from_learned_potential": {"lattice_angstrom": [[11.522, 0.0, 0.0], [0.0, 11.522, 0.0], [0.0, 0.0, 11.522]], "sites_fractional": [["O", 0.5244, 0.583, 0.0133], ["O", 0.4728, 0.218, 0.9439], ["Dy", 0.6827, 0.5022, 0.9552], ["Dy", 0.9869, 0.1974, 0.5745], ["Dy", 0.2223, 0.8482, 0.9087], ["O", 0.1021, 0.2748, 0.7025], ["Dy", 0.3473, 0.6968, 0.4004], ["O", 0.8713, 0.6019, 0.3631], ["Dy", 0.7154, 0.8071, 0.8797], ["Dy", 0.7005, 0.6812, 0.4345], ["Dy", 0.4344, 0.1931, 0.5329], ["Dy", 0.1161, 0.3949, 0.8573], ["O", 0.7894, 0.1382, 0.5355], ["O", 0.1003, 0.2883, 0.451], ["Dy", 0.052, 0.0885, 0.9586], ["Dy", 0.9167, 0.3892, 0.1176], ["Dy", 0.0116, 0.7098, 0.4505], ["O", 0.1867, 0.2123, 0.9275], ["O", 0.7216, 0.3387, 0.0703], ["O", 0.0893, 0.0135, 0.7937], ["O", 0.2453, 0.1081, 0.5567], ["Dy", 0.2368, 0.1944, 0.3436], ["Dy", 0.9813, 0.8798, 0.6978], ["O", 0.5136, 0.4961, 0.777], ["O", 0.3514, 0.3521, 0.4523], ["Dy", 0.4192, 0.8774, 0.6857], ["O", 0.5576, 0.8635, 0.0203], ["O", 0.3434, 0.5847, 0.2358], ["Dy", 0.9604, 0.6404, 0.9348], ["O", 0.5136, 0.0289, 0.5863], ["O", 0.9891, 0.001, 0.5387], ["Dy", 0.688, 0.916, 0.1457], ["Dy", 0.7246, 0.3232, 0.4846], ["Dy", 0.9802, 0.4298, 0.3958], ["Dy", 0.5248, 0.0322, 0.9187], ["O", 0.7809, 0.6333, 0.8399], ["Dy", 0.1646, 0.6461, 0.6861], ["O", 0.5801, 0.8912, 0.7771], ["O", 0.884, 0.7162, 0.5937], ["Dy", 0.2386, 0.1372, 0.7465], ["Dy", 0.8478, 0.5414, 0.6712], ["Dy", 0.5382, 0.3041, 0.7803], ["Dy", 0.8319, 0.9789, 0.4165], ["O", 0.6901, 0.7533, 0.2529], ["O", 0.5709, 0.3156, 0.5918], ["O", 0.9327, 0.8488, 0.3107], ["O", 0.6941, 0.5257, 0.555], ["O", 0.3668, 0.8587, 0.5055], ["O", 0.8174, 0.8239, 0.0407], ["O", 0.4036, 0.1018, 0.3686], ["O", 0.841, 0.311, 0.3007], ["O", 0.1735, 0.7761, 0.3511], ["O", 0.3203, 0.7367, 0.7747], ["Dy", 0.3763, 0.5769, 0.8801], ["Dy", 0.7583, 0.2143, 0.9315], ["O", 0.6928, 0.8771, 0.4947], ["O", 0.0832, 0.5442, 0.5202], ["Dy", 0.4375, 0.4278, 0.3039], ["O", 0.3226, 0.5786, 0.5568], ["O", 0.6899, 0.0383, 0.2979], ["O", 0.3621, 0.2722, 0.6963], ["O", 0.0085, 0.5373, 0.7748], ["Dy", 0.6879, 0.0131, 0.6602], ["O", 0.0719, 0.7626, 0.8304], ["O", 0.1202, 0.8021, 0.5855], ["O", 0.1441, 0.0327, 0.3119], ["O", 0.0454, 0.7071, 0.1129], ["O", 0.8896, 0.3701, 0.5635], ["O", 0.7202, 0.3669, 0.8283], ["O", 0.5212, 0.5936, 0.4125], ["O", 0.9357, 0.2326, 0.9961], ["O", 0.0417, 0.4841, 0.0028], ["O", 0.4474, 0.8243, 0.2813], ["O", 0.6393, 0.1316, 0.7996], ["Dy", 0.1788, 0.5619, 0.1273], ["Dy", 0.099, 0.8745, 0.2096], ["O", 0.2426, 0.4884, 0.7583], ["O", 0.3485, 0.9875, 0.8278], ["O", 0.1477, 0.9603, 0.0474], ["Dy", 0.2182, 0.3992, 0.5801], ["O", 0.0621, 0.4503, 0.231], ["Dy", 0.4573, 0.7197, 0.1262], ["Dy", 0.5014, 0.5019, 0.5839], ["Dy", 0.6883, 0.2197, 0.2166], ["Dy", 0.5131, 0.9532, 0.399], ["O", 0.8186, 0.93, 0.7801], ["O", 0.6719, 0.0882, 0.0519], ["O", 0.5895, 0.3179, 0.3373], ["O", 0.2974, 0.7122, 0.021], ["Dy", 0.326, 0.2816, 0.0312], ["O", 0.3242, 0.3015, 0.2124], ["O", 0.2757, 0.4524, 0.9895], ["Dy", 0.8602, 0.6958, 0.1916], ["Dy", 0.1878, 0.9449, 0.4767], ["O", 0.8293, 0.5553, 0.0684]]}, "structure_after_r2scan": {"lattice_angstrom": [[11.355, -0.251, -0.143], [-0.251, 11.199, 0.224], [-0.143, 0.224, 11.733]], "sites_fractional": [["O", 0.5584, 0.626, 0.9847], ["O", 0.4826, 0.2228, 0.9389], ["Dy", 0.6871, 0.4989, 0.9437], ["Dy", 0.9794, 0.1902, 0.6], ["Dy", 0.2353, 0.8405, 0.9275], ["O", 0.1075, 0.2893, 0.7079], ["Dy", 0.3431, 0.6977, 0.3985], ["O", 0.8768, 0.5941, 0.3572], ["Dy", 0.6972, 0.7939, 0.8907], ["Dy", 0.702, 0.6813, 0.4246], ["Dy", 0.4106, 0.1878, 0.5352], ["Dy", 0.1237, 0.3985, 0.8621], ["O", 0.7846, 0.1354, 0.5409], ["O", 0.0951, 0.2756, 0.4699], ["Dy", 0.0355, 0.0786, 0.9496], ["Dy", 0.9266, 0.3789, 0.1182], ["Dy", 0.0115, 0.7141, 0.4516], ["O", 0.1817, 0.2083, 0.9359], ["O", 0.7248, 0.3374, 0.0608], ["O", 0.0444, 0.0568, 0.7691], ["O", 0.2749, 0.05, 0.6129], ["Dy", 0.2013, 0.2292, 0.3206], ["Dy", 0.9784, 0.879, 0.6905], ["O", 0.5257, 0.4949, 0.7827], ["O", 0.3309, 0.3481, 0.4436], ["Dy", 0.3945, 0.9015, 0.6789], ["O", 0.5623, 0.8687, 0.0315], ["O", 0.3517, 0.5825, 0.2383], ["Dy", 0.9657, 0.645, 0.9358], ["O", 0.519, 0.0365, 0.5757], ["O", 0.9896, 0.0025, 0.5307], ["Dy", 0.7027, 0.9172, 0.1499], ["Dy", 0.7178, 0.3186, 0.4864], ["Dy", 0.9811, 0.4229, 0.3986], ["Dy", 0.5262, 0.0271, 0.9204], ["O", 0.7891, 0.6337, 0.8399], ["Dy", 0.1654, 0.6551, 0.6916], ["O", 0.5623, 0.8912, 0.7822], ["O", 0.8901, 0.7136, 0.5922], ["Dy", 0.2338, 0.1423, 0.7628], ["Dy", 0.8451, 0.5317, 0.6796], ["Dy", 0.5427, 0.2996, 0.7715], ["Dy", 0.8313, 0.9893, 0.4153], ["O", 0.6751, 0.726, 0.2324], ["O", 0.5594, 0.3205, 0.5837], ["O", 0.9074, 0.8536, 0.2979], ["O", 0.6977, 0.5271, 0.5514], ["O", 0.3742, 0.8537, 0.5001], ["O", 0.8224, 0.8256, 0.0391], ["O", 0.3479, 0.0897, 0.3857], ["O", 0.8412, 0.3073, 0.2966], ["O", 0.1696, 0.7926, 0.349], ["O", 0.3194, 0.744, 0.7815], ["Dy", 0.3891, 0.585, 0.8787], ["Dy", 0.7608, 0.2153, 0.9301], ["O", 0.6899, 0.873, 0.4848], ["O", 0.0886, 0.5478, 0.5139], ["Dy", 0.4412, 0.4257, 0.3148], ["O", 0.3295, 0.5824, 0.5597], ["O", 0.6823, 0.0411, 0.2957], ["O", 0.3568, 0.2783, 0.691], ["O", 0.014, 0.5431, 0.7804], ["Dy", 0.6849, 0.0025, 0.6637], ["O", 0.0788, 0.778, 0.8312], ["O", 0.1271, 0.8106, 0.5823], ["O", 0.1147, 0.0517, 0.3006], ["O", 0.0513, 0.6993, 0.1209], ["O", 0.8891, 0.3695, 0.5635], ["O", 0.736, 0.3728, 0.8128], ["O", 0.5204, 0.5947, 0.4138], ["O", 0.9373, 0.2256, 0.0035], ["O", 0.051, 0.4832, 0.0075], ["O", 0.4513, 0.8291, 0.279], ["O", 0.6445, 0.1286, 0.7969], ["Dy", 0.1924, 0.5555, 0.1257], ["Dy", 0.0824, 0.8855, 0.2078], ["O", 0.2509, 0.4958, 0.7618], ["O", 0.3416, 0.9945, 0.8497], ["O", 0.1394, 0.9544, 0.0408], ["Dy", 0.2183, 0.4066, 0.5852], ["O", 0.0873, 0.4032, 0.2399], ["Dy", 0.4826, 0.713, 0.1387], ["Dy", 0.5071, 0.5114, 0.5904], ["Dy", 0.6855, 0.2231, 0.2124], ["Dy", 0.5064, 0.9624, 0.3967], ["O", 0.8115, 0.9069, 0.7755], ["O", 0.6779, 0.0881, 0.0532], ["O", 0.5898, 0.3105, 0.3363], ["O", 0.3128, 0.6976, 0.0259], ["Dy", 0.3352, 0.2733, 0.0307], ["O", 0.3398, 0.3017, 0.206], ["O", 0.2892, 0.4494, 0.9889], ["Dy", 0.8565, 0.6848, 0.185], ["Dy", 0.1964, 0.9602, 0.4614], ["O", 0.8377, 0.5475, 0.0631]]}, "run_times": ["r²SCAN and HSE06 on the channel's crystal in our DFT code (8 atoms): 8 s on 16 vCPUs (Intel Xeon).", "melt, quench and vibrations of the glass with PET-MAD, 6 runs (95 atoms): 777 to 1,627 s each on 4 vCPUs (Intel Xeon).", "r²SCAN relaxation of the glass in our DFT code, 6 runs (95 atoms): 201 to 545 s each on 16 vCPUs (AMD EPYC, Intel Xeon).", "levels of the glass in our DFT code, once with HSE06 and twice with dielectric-dependent PBE0, 6 runs (95 atoms): 200 to 329 s each on 16 vCPUs (AMD EPYC).", "melt and quench of the insulator on the channel with PET-MAD, 10 runs (270 atoms): 883 to 2,209 s each on 16 vCPUs (AMD EPYC, Intel Xeon).", "r²SCAN relaxation of the stack in our DFT code, 10 runs (366 atoms): 248 to 1,068 s each on 16 vCPUs (AMD EPYC, Intel Xeon)."]}